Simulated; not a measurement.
{"series": "Fluorite oxides with 4 Lu on cation sites and 2 anion vacancies, in a cell of 32 formula units, stress-free", "what_changes": "the host", "about": "These values are gathered from the members' own records, and the series may have further members that aren't given here. A pair of members is compared in the methods that have both. The methods disagree on it if two put it in opposite orders, each by more than any stated margin, and it's otherwise too close to tell if one is within that margin. Signs are counted likewise. A percentage is null where the mean size is within the margin. Agreement between methods doesn't show that they're right.", "quantities": [{"quantity": "the monoclinic (P2₁/c) phase's energy over the polar phase's, in meV per formula unit", "methods_and_checks": ["DFT, from structures that the learned potential PET-MAD proposed. Each semilocal functional has its own relaxations, and any other method is a single point on those of r²SCAN+rVV10. The nearest checks against measurements follow, for r²SCAN+rVV10. The tetragonal phase's energy over the monoclinic's at 0 K, against the heats of that change in hot HfO2 and ZrO2: 28% too high on 2 values (mark 30%); the change is 98% off. This missed our marks. Whether the dopants with which one lab found a high remanent polarisation (Y, La, Sr, Ba, Nd, Sm and Er) favour polar over monoclinic HfO2, at 6.25%, more than those with a low one (Al, Ga, In, Mg, Co and Ni): 42 of 42 pairs go the right way. This met our marks. The order within either group wasn't tested. Which way HfO2's phases move with more Y, Sr, Ba, Mg or Ce, against experiment: 5 of 6 go the right way. This met our marks. The wrong one is Mg's."], "members": [{"member": "Hf0.5Zr0.5O2", "r²SCAN": -37.6, "PBEsol": -37.9, "LDA": -23.4, "HSE06": -48.5}, {"member": "HfO2", "r²SCAN": -43.6, "PBEsol": -42.7, "LDA": -30.2, "HSE06": -51.9}, {"member": "ZrO2", "r²SCAN": -35.8, "PBEsol": -38.2, "LDA": -24.0, "HSE06": -45.2}]}, {"quantity": "the tetragonal (P4₂/nmc) phase's energy over the polar phase's, in meV per formula unit", "methods_and_checks": ["DFT, from structures that the learned potential PET-MAD proposed. Each semilocal functional has its own relaxations, and any other method is a single point on those of r²SCAN+rVV10. The nearest checks against measurements follow, for r²SCAN+rVV10. The tetragonal phase's energy over the monoclinic's at 0 K, against the heats of that change in hot HfO2 and ZrO2: 28% too high on 2 values (mark 30%); the change is 98% off. This missed our marks. Whether the dopants with which one lab found a high remanent polarisation (Y, La, Sr, Ba, Nd, Sm and Er) favour polar over monoclinic HfO2, at 6.25%, more than those with a low one (Al, Ga, In, Mg, Co and Ni): 42 of 42 pairs go the right way. This met our marks. The order within either group wasn't tested. Which way HfO2's phases move with more Y, Sr, Ba, Mg or Ce, against experiment: 5 of 6 go the right way. This met our marks. The wrong one is Mg's."], "members": [{"member": "Hf0.5Zr0.5O2", "r²SCAN": -1.2, "PBEsol": -8.4, "LDA": -24.4, "HSE06": -5.2}, {"member": "HfO2", "note": "Its own record lists a doubt. In r²SCAN, the tetragonal phase distorted past our own limits for counting it as that phase.", "PBEsol": 4.0, "LDA": -9.4, "HSE06": 4.4}, {"member": "ZrO2", "r²SCAN": -24.9, "PBEsol": -30.9, "LDA": -51.7, "HSE06": -26.3}]}, {"quantity": "the polar phase's gap, in eV", "methods_and_checks": ["DFT, from structures that the learned potential PET-MAD proposed. Each semilocal functional has its own relaxations, and any other method is a single point on those of r²SCAN+rVV10. The gap counts a defect's level. The nearest checks against measurements follow. The HSE06 gap, against a film of Hf0.5Zr0.5O2: 6% too high on 1 value (mark 10%). This met our marks."], "members": [{"member": "Hf0.5Zr0.5O2", "r²SCAN+rVV10": 4.18, "r²SCAN": 4.22, "PBEsol": 3.73, "LDA": 3.72, "HSE06": 5.33}, {"member": "HfO2", "r²SCAN+rVV10": 4.25, "r²SCAN": 4.3, "PBEsol": 3.79, "LDA": 3.79, "HSE06": 5.41}, {"member": "ZrO2", "r²SCAN+rVV10": 4.05, "r²SCAN": 4.08, "PBEsol": 3.58, "LDA": 3.59, "HSE06": 5.16}], "agreement": {"margin": 0.03, "all methods": {"on_each_member's_sign": {"agree": 3, "disagree": 0}, "on_each_pair's_order": {"agree": 3, "disagree": 0}}, "r²SCAN against r²SCAN+rVV10": {"on_each_member's_sign": {"agree": 3, "disagree": 0}, "on_each_pair's_order": {"agree": 3, "disagree": 0}, "mean_difference": 0.04, "mean_absolute_difference_as_percent_of_the_mean_size": 1.0, "mean_absolute_difference_in_changes_between_members_as_percent_of_their_mean_size": 10.0}, "PBEsol against r²SCAN+rVV10": {"on_each_member's_sign": {"agree": 3, "disagree": 0}, "on_each_pair's_order": {"agree": 3, "disagree": 0}, "mean_difference": -0.46, "mean_absolute_difference_as_percent_of_the_mean_size": 11.1, "mean_absolute_difference_in_changes_between_members_as_percent_of_their_mean_size": 10.0}, "LDA against r²SCAN+rVV10": {"on_each_member's_sign": {"agree": 3, "disagree": 0}, "on_each_pair's_order": {"agree": 3, "disagree": 0}, "mean_difference": -0.46, "mean_absolute_difference_as_percent_of_the_mean_size": 11.1, "mean_absolute_difference_in_changes_between_members_as_percent_of_their_mean_size": 0.0}, "HSE06 against r²SCAN+rVV10": {"on_each_member's_sign": {"agree": 3, "disagree": 0}, "on_each_pair's_order": {"agree": 3, "disagree": 0}, "mean_difference": 1.14, "mean_absolute_difference_as_percent_of_the_mean_size": 27.4, "mean_absolute_difference_in_changes_between_members_as_percent_of_their_mean_size": 25.0}}}, {"quantity": "the barrier to uniform reversal by the tetragonal structure, in meV per formula unit", "methods_and_checks": ["DFT, from structures that the learned potential PET-MAD proposed. Each semilocal functional has its own relaxations, and any other method is a single point on those of r²SCAN+rVV10. A barrier is its top over the starting state, so it leaves out the larger climb from any lower structure on the way. Barriers have no measured values. The nearest checks against measurements follow, for r²SCAN+rVV10. The steepest slope of a uniform reversal's energy against its polarisation, on the route where it's least, against the coercive fields along c of (111) HfO2 films with Ce, Y or Zr: 7.7 times as large on 5 values (mark 50%). This missed our marks. Films switch by nuclei and moving walls."], "members": [{"member": "Hf0.5Zr0.5O2", "note": "Its own record lists a doubt. In LDA, the reversed state of the route by the tetragonal structure relaxed to a structure nearer to the tetragonal phase.", "r²SCAN+rVV10": 27.0, "r²SCAN": 29.0, "PBEsol": 26.1, "HSE06": 27.6}, {"member": "HfO2", "r²SCAN+rVV10": 44.1, "r²SCAN": 44.8, "PBEsol": 41.9, "HSE06": 40.7}, {"member": "ZrO2", "note": "Its own record lists a doubt. In LDA, the reversed state of the route by the tetragonal structure distorted past our own limits for counting it as that phase, or changed its variant. In r²SCAN+rVV10 the band by the tetragonal structure passes through a structure 18 meV per formula unit below both polar states. The barrier that is given counts from the start, and the climb out of that structure is larger.", "r²SCAN+rVV10": 9.5, "r²SCAN": 10.9, "PBEsol": 11.2, "HSE06": 10.0}]}, {"quantity": "the barrier to uniform reversal across the cation planes, in meV per formula unit", "methods_and_checks": ["DFT, from structures that the learned potential PET-MAD proposed. Each semilocal functional has its own relaxations, and any other method is a single point on those of r²SCAN+rVV10. A barrier is its top over the starting state, so it leaves out the larger climb from any lower structure on the way. Barriers have no measured values. The nearest checks against measurements follow, for r²SCAN+rVV10. The steepest slope of a uniform reversal's energy against its polarisation, on the route where it's least, against the coercive fields along c of (111) HfO2 films with Ce, Y or Zr: 7.7 times as large on 5 values (mark 50%). This missed our marks. Films switch by nuclei and moving walls."], "members": [{"member": "Hf0.5Zr0.5O2", "r²SCAN+rVV10": 170.2, "r²SCAN": 177.6, "PBEsol": 166.0, "LDA": 167.8, "HSE06": 192.5}, {"member": "HfO2", "r²SCAN+rVV10": 203.8, "r²SCAN": 210.1, "PBEsol": 198.5, "LDA": 201.7, "HSE06": 223.4}, {"member": "ZrO2", "note": "No value, as the reversed state distorted past our own limits for counting it as that phase, or changed its variant."}], "agreement": {"margin": 2.0, "all methods": {"on_each_member's_sign": {"agree": 2, "disagree": 0}, "on_each_pair's_order": {"agree": 1, "disagree": 0}}, "r²SCAN against r²SCAN+rVV10": {"on_each_member's_sign": {"agree": 2, "disagree": 0}, "on_each_pair's_order": {"agree": 1, "disagree": 0}, "mean_difference": 6.85, "mean_absolute_difference_as_percent_of_the_mean_size": 3.7, "mean_absolute_difference_in_changes_between_members_as_percent_of_their_mean_size": 3.3}, "PBEsol against r²SCAN+rVV10": {"on_each_member's_sign": {"agree": 2, "disagree": 0}, "on_each_pair's_order": {"agree": 1, "disagree": 0}, "mean_difference": -4.75, "mean_absolute_difference_as_percent_of_the_mean_size": 2.5, "mean_absolute_difference_in_changes_between_members_as_percent_of_their_mean_size": 3.3}, "LDA against r²SCAN+rVV10": {"on_each_member's_sign": {"agree": 2, "disagree": 0}, "on_each_pair's_order": {"agree": 1, "disagree": 0}, "mean_difference": -2.25, "mean_absolute_difference_as_percent_of_the_mean_size": 1.2, "mean_absolute_difference_in_changes_between_members_as_percent_of_their_mean_size": 0.9}, "HSE06 against r²SCAN+rVV10": {"on_each_member's_sign": {"agree": 2, "disagree": 0}, "on_each_pair's_order": {"agree": 1, "disagree": 0}, "mean_difference": 21.0, "mean_absolute_difference_as_percent_of_the_mean_size": 11.2, "mean_absolute_difference_in_changes_between_members_as_percent_of_their_mean_size": 8.0}}}, {"quantity": "the barrier on the lowest free path found, in meV per formula unit", "methods_and_checks": ["DFT, from structures that the learned potential PET-MAD proposed. Each semilocal functional has its own relaxations, and any other method is a single point on those of r²SCAN+rVV10. A barrier is its top over the starting state, so it leaves out the larger climb from any lower structure on the way. On a free path the rows of atoms needn't reverse in step, so its barrier depends on the cell's size. The main method is r²SCAN+rVV10. The other methods have only the saddle that is highest in the main one. Barriers have no measured values. The nearest checks against measurements follow, for r²SCAN+rVV10. The steepest slope of a uniform reversal's energy against its polarisation, on the route where it's least, against the coercive fields along c of (111) HfO2 films with Ce, Y or Zr: 7.7 times as large on 5 values (mark 50%). This missed our marks. Films switch by nuclei and moving walls."], "members": [{"member": "Hf0.5Zr0.5O2", "note": "Its own record lists a doubt. In LDA no saddle was found near the free path's top, so it has no value there.", "r²SCAN": 27.1, "PBEsol": 24.8, "HSE06": 25.9}, {"member": "HfO2", "r²SCAN+rVV10": 33.6, "r²SCAN": 34.5, "PBEsol": 31.3, "LDA": 28.8, "HSE06": 31.3}, {"member": "ZrO2", "note": "Not every route had a reversed state to search towards.", "r²SCAN+rVV10": 5.5, "r²SCAN": 6.5, "PBEsol": 6.3, "LDA": 2.6, "HSE06": 6.0}]}, {"quantity": "the polarisation that reverses by the tetragonal structure, in μC/cm²", "methods_and_checks": ["DFT, from structures that the learned potential PET-MAD proposed. Each semilocal functional has its own relaxations, and any other method is a single point on those of r²SCAN+rVV10. The nearest checks against measurements follow, for r²SCAN+rVV10. The polarisation by the tetragonal route, against spontaneous ones inferred from Y-doped HfO2 films: 12% off on 3 values (mark 20%). This met our marks. That polarisation, against √3 times the remanent one of (111) HfO2 films with Ce, Y or Zr: 2.1 times as large on 5 values (mark 20%); the changes are 46% off; 2 of 2 go the right way. This missed our marks. A remanent value counts only the part of a film that is polar and switches."], "members": [{"member": "Hf0.5Zr0.5O2", "note": "Its own record lists a doubt. In LDA, the reversed state of the route by the tetragonal structure relaxed to a structure nearer to the tetragonal phase.", "r²SCAN+rVV10": 37.4, "r²SCAN": 36.9, "PBEsol": 38.1}, {"member": "HfO2", "r²SCAN+rVV10": 42.7, "r²SCAN": 42.2, "PBEsol": 43.6, "LDA": 40.7}, {"member": "ZrO2", "note": "Its own record lists a doubt. In LDA, the reversed state of the route by the tetragonal structure distorted past our own limits for counting it as that phase, or changed its variant.", "r²SCAN+rVV10": 36.9, "r²SCAN": 36.2, "PBEsol": 38.0}], "agreement": {"margin": 0.3, "all methods": {"on_each_member's_sign": {"agree": 3, "disagree": 0}, "on_each_pair's_order": {"agree": 2, "disagree": 0, "too_close_to_tell": 1}}, "r²SCAN against r²SCAN+rVV10": {"on_each_member's_sign": {"agree": 3, "disagree": 0}, "on_each_pair's_order": {"agree": 3, "disagree": 0}, "mean_difference": -0.567, "mean_absolute_difference_as_percent_of_the_mean_size": 1.5, "mean_absolute_difference_in_changes_between_members_as_percent_of_their_mean_size": 3.4}, "PBEsol against r²SCAN+rVV10": {"on_each_member's_sign": {"agree": 3, "disagree": 0}, "on_each_pair's_order": {"agree": 2, "disagree": 0, "too_close_to_tell": 1}, "mean_difference": 0.9, "mean_absolute_difference_as_percent_of_the_mean_size": 2.3, "mean_absolute_difference_in_changes_between_members_as_percent_of_their_mean_size": 6.9}}}, {"quantity": "the polarisation that reverses across the cation planes, in μC/cm²", "methods_and_checks": ["DFT, from structures that the learned potential PET-MAD proposed. Each semilocal functional has its own relaxations, and any other method is a single point on those of r²SCAN+rVV10. The nearest checks against measurements follow, for r²SCAN+rVV10. The polarisation by the tetragonal route, against spontaneous ones inferred from Y-doped HfO2 films: 12% off on 3 values (mark 20%). This met our marks. That polarisation, against √3 times the remanent one of (111) HfO2 films with Ce, Y or Zr: 2.1 times as large on 5 values (mark 20%); the changes are 46% off; 2 of 2 go the right way. This missed our marks. A remanent value counts only the part of a film that is polar and switches."], "members": [{"member": "Hf0.5Zr0.5O2", "r²SCAN+rVV10": 70.6, "r²SCAN": 70.9, "PBEsol": 70.4, "LDA": 72.3}, {"member": "HfO2", "r²SCAN+rVV10": 70.1, "r²SCAN": 70.4, "PBEsol": 69.8, "LDA": 70.7}, {"member": "ZrO2", "note": "No value, as the reversed state distorted past our own limits for counting it as that phase, or changed its variant."}], "agreement": {"margin": 0.3, "all methods": {"on_each_member's_sign": {"agree": 2, "disagree": 0}, "on_each_pair's_order": {"agree": 1, "disagree": 0}}, "r²SCAN against r²SCAN+rVV10": {"on_each_member's_sign": {"agree": 2, "disagree": 0}, "on_each_pair's_order": {"agree": 1, "disagree": 0}, "mean_difference": 0.3, "mean_absolute_difference_as_percent_of_the_mean_size": 0.4, "mean_absolute_difference_in_changes_between_members_as_percent_of_their_mean_size": 0.0}, "PBEsol against r²SCAN+rVV10": {"on_each_member's_sign": {"agree": 2, "disagree": 0}, "on_each_pair's_order": {"agree": 1, "disagree": 0}, "mean_difference": -0.25, "mean_absolute_difference_as_percent_of_the_mean_size": 0.4, "mean_absolute_difference_in_changes_between_members_as_percent_of_their_mean_size": 20.0}, "LDA against r²SCAN+rVV10": {"on_each_member's_sign": {"agree": 2, "disagree": 0}, "on_each_pair's_order": {"agree": 1, "disagree": 0}, "mean_difference": 1.15, "mean_absolute_difference_as_percent_of_the_mean_size": 1.6, "mean_absolute_difference_in_changes_between_members_as_percent_of_their_mean_size": 220.0}}}]}